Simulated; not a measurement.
{"material": "amorphous SiO₂/largely crystalline HfO₂ with an oxide layer of 50% V and 50% Zr", "family": "dipole layers between amorphous silica and largely crystalline hafnia", "design": {"dopant": "V", "codopant": "Zr", "share": 50}, "added_cations_1e14_per_cm2": {"V": 3.63, "Zr": 3.63}, "method": "Learned potentials made this structure. NEP89 quenched the two films, and PET-MAD relaxed them, and then, with every mass set to 25 u, melted the middle of the stack at 5000 K, held it at 3200 K for 4.5 ps, cooled it to 1400 K in 9 ps and then to 100 K, and relaxed it. r²SCAN at 500 eV (PAW, Γ point, dipole correction) then relaxed it for up to 12 steps, towards 0.12 eV/Å. Atoms tagged 0 stayed where the potentials put them, and those tagged 2 moved as one body. The undoped stacks' and crystalline oxides' values were calculated beforehand in the DFT code, with the same PAW files. A threshold shift is the vacuum step of a blank, which is the same stack with a layer of HfO₂, less this stack's.", "check_against_measurements": "This method missed its check: for six elements, differences between mean shifts were 0.32 V off, where 0.25 was allowed and predicting no change gives 0.44. That supports a large change's direction, and not its size. The other quantities are unchecked. No measured shift was compared for V. No measured shift was compared for Zr.", "limits": "There is no silicon channel, gate metal or fixed charge, and the layer was put at the interface by hand. The potentials have no explicit long-range electrostatics. PET-MAD's energies favour large dipoles more than r²SCAN's do, so it probably exaggerates differences between layers. The slab's free faces can set its gap. The melt's height is fixed by an assumed volume for each oxide, which the added thickness mostly repeats.", "note": "This is one small glass. Its step scatters from glass to glass by 0.6 to 1.2 V, depending on the layer, so only the mean of many is a prediction. A state's shares are as the DFT code divides it among the atoms, and another division would give other shares.", "zero_of_the_shifts": "The blank only adds HfO₂ to HfO₂, which should shift nothing, yet its vacuum step lies 0.26 ± 0.05 V from that of the stack with no layer, for an unknown cause. So the zero of these shifts is unsure by about that much, and those from the blank were mostly more negative than the measured ones. This layer's mean shift is negative from the blank and positive from the stack with no layer, so the calculation doesn't show which way it moves a threshold.", "threshold_shift_of_all_cells_V": {"mean": -0.211, "standard_error": 0.069, "cells": 127, "mean_from_the_stack_with_no_layer": 0.052}, "r2SCAN": {"vacuum_step_hafnia_less_silica_eV": -2.046, "slab_gap_eV": 2.39, "highest_filled_state_shares": {"O": 0.93, "Si": 0.01, "Hf": 0.03, "Zr": 0.01, "V": 0.01}, "lowest_empty_state_shares": {"O": 0.27, "Si": 0.0, "Hf": 0.02, "Zr": 0.01, "V": 0.7}, "threshold_shift_V": 0.043, "largest_force_left_eV_per_angstrom": 0.097, "dopants": {"V": {"effective_coordination_number": 3.57, "oxygen_bond_angstrom": 1.708, "share_of_its_oxygens_on_Si": 0.07, "share_of_its_oxygens_on_Hf": 0.6}, "Zr": {"effective_coordination_number": 5.49, "oxygen_bond_angstrom": 2.092, "share_of_its_oxygens_on_Si": 0.24, "share_of_its_oxygens_on_Hf": 0.57}}, "Si_O_Si_bridges": 44, "oxygens_on_one_Si": 8, "O_O_bonds": 0}, "structure_from_the_learned_potentials": {"cell_angstrom": [10.5, 10.5, 30.0], "elements": "O O Si O Si Si Si O O O O Si O O O O O O O Si O Si O Si O Si Si O O Si O Si O O O O O Si O O Si O Si Si O O Si O O O O Si Si O O O Si O Si O O O O O O O O Si O Si Si O Hf O O Hf O Hf O O Hf O Hf O O O O O Hf Hf O O Hf O O O O Hf O O Hf O O O O O O O Hf Hf O O O O Hf O Hf O Hf Hf O O Hf Hf Hf O O Hf O O Hf O Hf O O O O Hf O Hf O O O O O Zr O V Zr V O Zr O O O Zr O O O O O O O O O O O V O V", "tags": "01110001101101101001010101101101101111000100010111111011000110001001110122111111122221211221121121211211112212212122222112221121222221112211212111111111111111111111111111", "positions_angstrom": [[1.367, 3.552, 9.141], [1.89, 4.902, 11.452], [6.842, 4.923, 9.668], [5.422, 3.627, 12.286], [2.68, 0.043, 7.346], [1.785, 3.06, 7.644], [7.221, 2.867, 6.03], [4.556, 9.72, 13.004], [8.838, 8.336, 10.602], [1.906, 1.447, 7.578], [6.499, 9.299, 11.463], [3.274, 9.257, 12.138], [5.672, 4.278, 8.733], [0.168, 9.067, 14.886], [5.223, 5.833, 13.616], [3.459, 10.0, 8.692], [2.517, 0.085, 11.558], [0.466, 3.497, 6.719], [2.461, 7.602, 8.671], [2.059, 1.35, 12.46], [6.526, 1.433, 5.628], [8.203, 3.603, 16.256], [8.234, 2.994, 7.382], [7.821, 9.594, 10.589], [9.153, 5.465, 6.652], [6.003, 5.144, 12.387], [8.353, 1.097, 12.723], [6.089, 9.77, 6.862], [8.528, 0.397, 11.249], [5.772, 10.494, 12.28], [8.081, 5.749, 8.97], [10.43, 8.528, 10.851], [1.18, 2.358, 11.554], [5.876, 3.805, 6.242], [1.27, 0.668, 13.749], [0.574, 7.112, 11.311], [6.034, 5.759, 10.856], [1.952, 3.506, 10.645], [10.291, 7.312, 7.965], [7.688, 7.738, 7.44], [4.943, 3.433, 7.553], [9.231, 0.689, 13.996], [8.811, 6.591, 7.773], [9.366, 3.856, 6.499], [3.839, 0.305, 6.198], [3.685, 8.375, 10.849], [5.399, 0.698, 6.595], [3.516, 3.05, 10.518], [9.847, 4.829, 11.558], [1.226, 3.081, 15.603], [2.249, 8.657, 13.25], [0.61, 5.675, 12.122], [8.478, 4.056, 11.839], [5.242, 8.067, 8.652], [7.57, 4.997, 12.812], [3.384, 2.135, 12.959], [3.756, 8.474, 9.224], [8.5, 3.417, 5.11], [6.584, 8.789, 8.03], [5.19, 1.155, 11.29], [0.63, 5.665, 13.749], [1.533, 9.385, 7.049], [3.312, 3.668, 7.343], [7.314, 9.8, 9.079], [6.841, 0.754, 13.2], [0.505, 9.265, 9.442], [5.182, 1.82, 7.785], [0.874, 9.497, 13.551], [8.712, 2.638, 12.515], [4.434, 2.512, 11.748], [1.046, 8.33, 8.228], [0.058, 9.472, 12.162], [8.437, 9.646, 23.356], [4.939, 0.582, 24.883], [6.277, 8.861, 18.972], [1.303, 0.18, 19.492], [1.394, 9.389, 21.186], [4.912, 5.286, 19.529], [8.488, 9.244, 21.191], [5.021, 9.404, 21.226], [10.319, 8.752, 16.832], [10.184, 5.514, 23.074], [1.433, 4.395, 23.36], [3.187, 0.258, 23.071], [3.185, 5.505, 23.065], [1.548, 6.876, 20.908], [10.187, 0.263, 23.063], [3.08, 6.847, 18.888], [1.403, 5.317, 19.453], [6.687, 6.981, 24.456], [1.435, 0.58, 24.884], [5.33, 6.312, 17.727], [5.095, 0.002, 19.383], [1.432, 3.022, 24.834], [3.425, 6.677, 15.947], [8.295, 6.752, 20.73], [4.932, 3.024, 24.838], [9.958, 2.505, 20.881], [3.185, 2.98, 22.878], [8.239, 1.612, 21.212], [6.708, 2.753, 20.8], [8.434, 5.834, 24.89], [3.2, 9.679, 19.376], [7.8, 6.872, 18.153], [7.195, 1.042, 18.96], [9.865, 1.107, 19.242], [10.186, 8.237, 22.877], [6.686, 8.235, 22.873], [6.848, 8.116, 20.831], [10.187, 6.984, 24.462], [4.936, 5.832, 24.879], [5.013, 6.884, 20.7], [10.187, 2.987, 22.876], [8.416, 4.108, 21.186], [3.187, 6.979, 24.453], [3.186, 8.231, 22.869], [10.188, 1.73, 24.458], [6.688, 0.262, 23.066], [6.687, 1.728, 24.461], [3.049, 2.738, 20.707], [3.294, 4.149, 19.151], [8.437, 0.58, 24.884], [1.436, 9.645, 23.355], [3.186, 1.728, 24.462], [10.188, 7.972, 20.67], [4.891, 4.093, 21.23], [8.436, 8.276, 24.829], [3.175, 8.092, 20.738], [4.935, 8.273, 24.827], [8.438, 3.022, 24.831], [4.936, 4.391, 23.359], [6.687, 5.51, 23.068], [8.436, 4.397, 23.361], [2.805, 1.069, 16.15], [10.127, 6.86, 16.352], [6.656, 4.254, 19.284], [1.438, 8.274, 24.828], [4.938, 9.645, 23.355], [4.929, 1.629, 20.57], [10.36, 1.61, 15.319], [1.438, 5.833, 24.885], [1.657, 4.179, 21.195], [6.681, 2.983, 22.88], [10.269, 6.468, 19.223], [8.946, 4.555, 17.32], [2.648, 3.03, 17.07], [8.426, 1.988, 16.691], [8.58, 0.741, 18.03], [8.656, 5.192, 19.326], [6.505, 7.622, 17.479], [5.291, 0.629, 15.222], [0.224, 5.097, 15.711], [8.411, 9.662, 17.423], [6.775, 4.165, 15.857], [0.114, 9.043, 18.977], [5.272, 5.467, 15.581], [4.529, 8.952, 16.996], [10.297, 3.917, 19.478], [7.66, 3.77, 10.464], [4.1, 4.024, 16.256], [1.869, 8.533, 17.05], [9.334, 3.575, 15.068], [0.079, 0.442, 16.876], [4.848, 1.141, 17.766], [2.398, 1.827, 18.851], [6.578, 7.4, 15.843], [1.458, 4.822, 17.406], [4.287, 0.264, 16.374], [1.318, 1.525, 21.049], [3.282, 7.691, 17.238]]}, "structure_after_r2SCAN": {"cell_angstrom": [10.5, 10.5, 30.0], "elements": "O O Si O Si Si Si O O O O Si O O O O O O O Si O Si O Si O Si Si O O Si O Si O O O O O Si O O Si O Si Si O O Si O O O O Si Si O O O Si O Si O O O O O O O O Si O Si Si O Hf O O Hf O Hf O O Hf O Hf O O O O O Hf Hf O O Hf O O O O Hf O O Hf O O O O O O O Hf Hf O O O O Hf O Hf O Hf Hf O O Hf Hf Hf O O Hf O O Hf O Hf O O O O Hf O Hf O O O O O Zr O V Zr V O Zr O O O Zr O O O O O O O O O O O V O V", "tags": "01110001101101101001010101101101101111000100010111111011000110001001110122111111122221211221121121211211112212212122222112221121222221112211212111111111111111111111111111", "positions_angstrom": [[1.367, 3.552, 9.141], [1.988, 4.984, 11.368], [6.854, 4.92, 9.637], [5.496, 3.694, 12.258], [2.68, 0.043, 7.346], [1.785, 3.06, 7.644], [7.221, 2.867, 6.03], [4.615, 9.842, 12.985], [8.856, 8.349, 10.631], [1.906, 1.447, 7.578], [6.55, 9.354, 11.483], [3.35, 9.335, 12.111], [5.672, 4.278, 8.733], [0.198, 9.146, 14.782], [5.34, 5.968, 13.509], [3.459, 10.0, 8.692], [2.594, 0.154, 11.51], [0.466, 3.497, 6.719], [2.461, 7.602, 8.671], [2.158, 1.42, 12.417], [6.526, 1.433, 5.628], [8.338, 3.729, 16.081], [8.234, 2.994, 7.382], [7.852, 9.616, 10.575], [9.153, 5.465, 6.652], [6.096, 5.204, 12.319], [8.45, 1.168, 12.627], [6.089, 9.77, 6.862], [8.591, 0.431, 11.171], [5.839, 10.592, 12.239], [8.081, 5.749, 8.97], [10.448, 8.565, 10.838], [1.265, 2.444, 11.556], [5.876, 3.805, 6.242], [1.361, 0.738, 13.694], [0.638, 7.174, 11.264], [6.075, 5.801, 10.796], [2.021, 3.563, 10.61], [10.291, 7.312, 7.965], [7.688, 7.738, 7.44], [4.943, 3.433, 7.553], [9.309, 0.751, 13.911], [8.811, 6.591, 7.773], [9.366, 3.856, 6.499], [3.839, 0.305, 6.198], [3.731, 8.411, 10.85], [5.399, 0.698, 6.595], [3.583, 3.114, 10.47], [9.933, 4.882, 11.45], [1.335, 3.18, 15.48], [2.323, 8.741, 13.221], [0.69, 5.729, 12.026], [8.571, 4.1, 11.75], [5.242, 8.067, 8.652], [7.666, 5.04, 12.724], [3.484, 2.198, 12.912], [3.756, 8.474, 9.224], [8.5, 3.417, 5.11], [6.584, 8.789, 8.03], [5.257, 1.225, 11.215], [0.737, 5.736, 13.642], [1.533, 9.385, 7.049], [3.312, 3.668, 7.343], [7.314, 9.8, 9.079], [6.927, 0.892, 13.097], [0.505, 9.265, 9.442], [5.182, 1.82, 7.785], [0.947, 9.582, 13.48], [8.875, 2.69, 12.409], [4.517, 2.585, 11.694], [1.046, 8.33, 8.228], [0.122, 9.546, 12.107], [8.636, 9.789, 23.159], [5.138, 0.725, 24.686], [6.462, 9.024, 18.788], [1.498, 0.317, 19.313], [1.595, 9.53, 21.002], [5.1, 5.426, 19.328], [8.678, 9.39, 21.0], [5.218, 9.555, 21.034], [10.462, 8.852, 16.717], [10.383, 5.657, 22.877], [1.632, 4.538, 23.163], [3.386, 0.401, 22.874], [3.384, 5.649, 22.868], [1.752, 7.015, 20.724], [10.386, 0.406, 22.866], [3.26, 7.018, 18.682], [1.586, 5.46, 19.259], [6.886, 7.125, 24.259], [1.634, 0.723, 24.687], [5.532, 6.499, 17.552], [5.286, 0.163, 19.21], [1.631, 3.166, 24.637], [3.584, 6.849, 15.789], [8.477, 6.895, 20.545], [5.131, 3.167, 24.641], [10.165, 2.661, 20.688], [3.384, 3.123, 22.681], [8.442, 1.781, 21.03], [6.906, 2.907, 20.604], [8.633, 5.977, 24.693], [3.395, 9.822, 19.18], [8.004, 7.043, 17.967], [7.379, 1.2, 18.793], [10.042, 1.248, 19.074], [10.384, 8.38, 22.68], [6.885, 8.378, 22.676], [7.044, 8.261, 20.639], [10.386, 7.127, 24.265], [5.135, 5.976, 24.682], [5.202, 7.028, 20.492], [10.386, 3.13, 22.679], [8.61, 4.259, 20.988], [3.386, 7.122, 24.256], [3.385, 8.375, 22.672], [10.386, 1.874, 24.261], [6.887, 0.406, 22.869], [6.886, 1.872, 24.264], [3.239, 2.88, 20.518], [3.489, 4.29, 18.969], [8.636, 0.724, 24.687], [1.635, 9.789, 23.158], [3.385, 1.872, 24.265], [10.377, 8.105, 20.499], [5.091, 4.255, 21.038], [8.634, 8.419, 24.632], [3.364, 8.235, 20.54], [5.134, 8.417, 24.63], [8.637, 3.165, 24.634], [5.134, 4.534, 23.162], [6.886, 5.653, 22.871], [8.635, 4.541, 23.164], [3.005, 1.227, 15.942], [10.341, 6.965, 16.255], [6.845, 4.414, 19.085], [1.637, 8.417, 24.631], [5.136, 9.788, 23.158], [5.118, 1.791, 20.394], [10.454, 1.726, 15.182], [1.637, 5.976, 24.688], [1.832, 4.308, 21.0], [6.88, 3.127, 22.683], [10.454, 6.614, 19.053], [9.109, 4.687, 17.128], [2.812, 3.152, 16.892], [8.575, 2.126, 16.549], [8.768, 0.867, 17.874], [8.842, 5.341, 19.136], [6.717, 7.807, 17.287], [5.523, 0.88, 15.094], [0.352, 5.194, 15.585], [8.562, 9.779, 17.288], [6.91, 4.302, 15.707], [0.302, 9.185, 18.83], [5.42, 5.623, 15.461], [4.725, 9.119, 16.789], [10.478, 4.067, 19.275], [7.688, 3.772, 10.425], [4.245, 4.184, 16.1], [2.045, 8.74, 16.862], [9.448, 3.691, 14.882], [0.207, 0.563, 16.738], [5.002, 1.294, 17.612], [2.571, 1.971, 18.672], [6.789, 7.587, 15.656], [1.643, 4.947, 17.242], [4.488, 0.436, 16.189], [1.517, 1.66, 20.869], [3.455, 7.889, 17.058]]}, "run_times": ["melt and quench of 2 cells with the learned potential PET-MAD, 64 runs (170 atoms): 2,926 to 6,431 s each on 4 vCPUs (AMD EPYC, Intel Xeon).", "r²SCAN relaxation, 128 runs (170 atoms): 110 to 1,240 s each on 16 vCPUs (AMD EPYC, Intel Xeon).", "HSE06 single point, 3 runs (170 atoms): 637 to 2,384 s each on 16 vCPUs (AMD EPYC, Intel Xeon)."]}